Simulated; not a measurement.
{"formula": "AuTe2Cl", "space_group": "Cmcm", "property": "orbital make-up of the electronic states", "method": {"name": "r²SCAN+rVV10, with Löwdin's projections of the states", "program": "our DFT code", "known_error": "In our tests on 61 crystals, our DFT code and VASP agreed within 0.05 eV on a centre and 1 point on a share nine times in ten, but another choice of orbitals often changes a share by 10 to 60% of itself, and typically moves a centre by 0.1 eV, or by 0.3 for an early metal's d and 0.7 for a metal's p."}, "notes": ["Our DFT code projects the states on free atoms' orbitals, made orthogonal by Löwdin's method, and our own script averages over energy, so counts and shares are approximate.", "A shell's centre is the mean energy of the middle 80% of its filled states, over all its element's atoms, and its marks are the means around their 10% and 90% points. Its count includes its share of the bonds, so a formally empty shell has one too.", "Energies are from the Fermi level, and states are counted down to −12 eV, or −17 for Te 5s, Te 5p and Cl 3p. A shell may have gaps between its marks, so its centre is a mean and needn't be a level. Weight in a distant band can pull a mark far out, and the centre too.", "Densities of states are of both spins, and are converged to about 5%, except beside narrow peaks and in dips. Those at the Fermi level are averaged over about 0.1 eV, so beside a steep edge they take in its tail.", "The rest of the states lies in shells that aren't named, such as most elements' outer s, or in no orbital, as between the atoms. Most metals' empty p shells aren't projected on, so their neighbours' counts and shares take in part of that weight.", "These states are calculated without spin–orbit coupling, which would split Au 5d and Te 5p."], "caution": "The crystal's structure or ground state is in some doubt; see the notes after the results.", "values": {"filled_shells": {"Au 5d": {"electrons_per_atom": 9.5, "centre_eV": -4.99, "lower_mark_eV": -6.4, "upper_mark_eV": -3.3}, "Te 5s": {"electrons_per_atom": 1.9, "centre_eV": -11.98, "lower_mark_eV": -13.5, "upper_mark_eV": -6.5}, "Te 5p": {"electrons_per_atom": 3.9, "centre_eV": -3.85, "lower_mark_eV": null, "upper_mark_eV": -1.5}, "Cl 3p": {"electrons_per_atom": 5.6, "centre_eV": -2.85, "lower_mark_eV": -4.8, "upper_mark_eV": -1.6}}, "states_at_the_fermi_level_per_eV_per_atom": 0.057, "mean_states_per_eV_per_atom_in_ranges_from_the_fermi_level": {"−1.5 to 0 eV": 0.19, "−0.3 to 0 eV": 0.032, "0 to 0.3 eV": 0.14, "0 to 1.5 eV": 0.41}, "shares_at_the_fermi_level_percent": {"Te 5p": 71, "Au 5d": 17, "Cl 3p": 6, "Te 5s": 3, "the rest": 3}, "states_at_the_fermi_level_per_eV_per_atom_of_its_element": {"Au 5d": 0.038, "Te 5s": 0.004, "Te 5p": 0.081, "Cl 3p": 0.013}}, "structure": {"cell": {"a": 4.046, "b": 11.982, "c": 8.803}, "sites": [["Au", "4c", 0, 0.088, 0.25], ["Te", "8f", 0, 0.3898, 0.551], ["Cl", "4c", 0, 0.8373, 0.25]], "relaxed_in": "r²SCAN+rVV10", "starting_structure": "a measured one from the Crystallography Open Database"}, "ground_state": {"method": "r²SCAN+rVV10", "program": "our DFT code", "energy_above_hull_meV_per_atom": 0, "magnetic_order": "none"}, "notes_on_the_results": {"notes": ["Part of Te 5p lies far down, among the s bands, which pull its lower mark down to −7.0 eV, so that isn't given as a value.", "Within 1.5 eV of the Fermi level the density of states, per eV and atom and averaged over about 0.1 eV, is highest (0.76) at the lower end of that range. Within 1.5 eV of the Fermi level it is lowest (0.030) at −0.10 eV.", "The remaining notes are on the crystal's structure and ground state.", "Learned potentials relaxed some other structures of this formula and put them higher, and DFT didn't calculate them, so one may still be lower."]}, "run_times": {"this_property": ["Our DFT code, r²SCAN+rVV10 single point with density of states (8 atoms, 324 k-points, 2,312-point k-mesh for the density of states): 39 s on 16 vCPUs (AMD EPYC)."]}}